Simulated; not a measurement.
{"formula": "LiTiP2O7", "space_group": "P2_1", "property": "band gap and magnetic moments under pressure", "method": {"name": "r²SCAN+U (U = 1.4 eV on Ti), from cells of slightly less and more volume with the shape and atoms relaxed, at 0 K", "program": "dft", "known_error": "In our tests of r²SCAN on nine mostly stiff crystals without moments, the gap's dE/d ln V was on average 1.0 eV from the measured one and its dE/dP 7 meV per GPa, though a soft crystal's error per GPa can be many times that, and those tests say nothing of a magnet's slopes."}, "notes": ["The remaining notes are on the crystal's structure and ground state.", "r²SCAN+U can choose the wrong magnetic order, or give one to a crystal that really has none.", "A U can give moments to a compound with one d electron that really has none, as it does the metal SrVO₃, and VO₂, whose ions really pair."], "caution": "Some of these results are doubtful; see the notes after them.", "values": {"gap_slope_with_pressure_meV_per_GPa": -8.2, "gap_slope_with_log_volume_eV": 0.49, "least_direct_gap_slope_with_log_volume_eV": 0.43, "log_moment_slope_with_log_volume": 0.07, "hydrostatic_bulk_modulus_GPa": 59.7}, "structure": {"cell": {"a": 4.912, "b": 8.226, "c": 7.006, "beta": 108.48}, "sites": [["Li", "2a", 0.1714, 0, 0.1648], ["Ti", "2a", 0.2077, 0.3575, 0.2272], ["P", "2a", 0.2183, 0.068, 0.5818], ["P", "2a", 0.4062, 0.6785, 0.0295], ["O", "2a", 0.039, 0.5259, 0.3524], ["O", "2a", 0.1328, 0.1548, 0.3806], ["O", "2a", 0.1995, 0.8211, 0.9898], ["O", "2a", 0.2493, 0.5166, 0.0093], ["O", "2a", 0.3893, 0.182, 0.0946], ["O", "2a", 0.404, 0.2003, 0.7395], ["O", "2a", 0.4012, 0.9201, 0.5808]], "relaxed_in": "r²SCAN+U (U = 1.4 eV on Ti)", "starting_structure": "a calculated one from the Materials Project"}, "ground_state": {"method": "r²SCAN+U", "program": "dft", "energy_above_hull_meV_per_atom": 0, "band_gap_eV": 2.03, "magnetic_order": "ferromagnetic", "kind_of_order_is_decided_in_this_method": false}, "notes_on_the_results": {"notes": ["With 2% less and more volume (steps of 0.02 in ln V), and the shape and atoms relaxed, in the same magnetic order, the pressure changes by +1.20 and −1.19 GPa, which is a bulk modulus of 59.7 GPa. Each 1% of volume changes a by 0.31%, b by 0.38% and c by 0.12%, and the angles too.", "The r²SCAN+U gap changes by −12 meV when squeezed and by +8 meV when stretched, so dE/d ln V is 0.49 eV and dE/dP is −8.2 meV per GPa.", "The least direct gap changes by −9 meV when squeezed and by +8 meV when stretched, so its dE/d ln V is 0.43 eV and its dE/dP is −7.2 meV per GPa.", "The integral of the spin density's size, which is 0.10 μB per atom, changes by −0.13% when squeezed and by +0.14% when stretched, so d ln m/d ln V is 0.07. The net moment doesn't change.", "A slope of under 1 eV in the volume is within the method's error, so even its sign is unsure.", "The remaining notes are on the crystal's structure and ground state.", "The magnetic order is undecided, since the lowest states are too close to rank with confidence.", "The gap depends on the order: in r²SCAN+U and on the same k-points, another state, with opposed spins and no net moment, has a gap that is 0.12 eV wider."]}, "run_times": {"this_property": ["r²SCAN+U relaxation in a fixed cell, 7 runs (22 atoms, 144 k-points, spin-polarised): from 80 s (4 steps) to 3.2 min (7 steps) on 16 vCPUs (AMD EPYC), summing to 15 min.", "r²SCAN+U single point with band energies, 3 runs (22 atoms, 144 k-points, bands at 64 k-points, spin-polarised): 48 to 57 s each on 16 vCPUs (AMD EPYC), summing to 2.7 min.", "Together these used 4.8 vCPU-hours."]}}